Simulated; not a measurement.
{"fragment": "SiF4", "formula": "SiF4", "face": "C49-TiSi₂(021)", "about": "Part of a network of reactions for the thermal atomic layer deposition of TiSi2 on itself. The slab was cut from the crystal at rev-vdW-DF2's lattice (a = 3.537, b = 13.585, c = 3.572 Å), and is 8.6 Å thick, with its lowest 56% of atoms held and Si outermost. In rev-vdW-DF2 it had the lowest surface energy, by only 0.1%, of 34 endings of 9 low-index faces that aren't polar, each in its smallest cell, at chemical potentials midway between those of the film's equilibria with its two neighbouring solids. In rev-vdW-DF2's tests of this slab with Cl, CO and an adatom, a finer k-mesh than the energies' moved an energy of adsorption by up to 0.010 eV (0.7%), a wider cell (where the site was the same) by 0.01 eV (0.8%), and more held layers by 0.04 eV (3.3%), where the percentages are of those energies' mean size. By rev-vdW-DF2's static energies this ending would take up more Si even at the film's Si-poor limit, so a lone fragment here binds to a face that would probably be partly covered. The solid TiSi2 of a cycle's reactions is the usual form, against which this one's static energy is -0.015 eV an atom in rev-vdW-DF2. The film is taken to be this form of the crystal, though it may grow in another, or be amorphous.", "method": "Plane-wave PAW DFT. rev-vdW-DF2 made the structures and vibrations, from starts that learned potentials proposed, and r²SCAN+rVV10, optB88-vdW and RPBE are single points on those structures. optB88-vdW is close kin to rev-vdW-DF2, so their agreement shows little, and RPBE has no dispersion, so it binds large fragments too weakly. A star marks what is adsorbed. Each fragment is alone in its cell on a clean face, where a film that grows is crowded and rough. Energies are electronic, with no zero-point energy unless they say so. The slab is Ti30Si60, with its lowest 50 atoms held, in a cell of 1.36 nm² by 27.5 Å, with a dipole correction. Its k-mesh is 2×2 shifted for structures and 3×3 for energies, which are extrapolated from a Gaussian smearing of 0.2 eV. Each energy had a search for lower electronic states. rev-vdW-DF2's also tested for a magnet, and the other methods have spin only where it found one. Free molecules and solids were relaxed in rev-vdW-DF2 too, in cells and meshes of their own, and each method has one cutoff for them and the slab. Atoms count as bonded within 1.22 times the sum of their covalent radii plus 0.1 Å, and hollows of different stacking aren't told apart. Wavenumbers are with the slab held still, so by the reduced mass the stretch of a bond to one of its atoms is too low, by up to about half where that atom is much the lighter.", "search": "The learned potential PET-MAD relaxed 112 starts, which were made by bringing the free molecule down onto the face, so a form that lies behind a barrier isn't among them. It then tried 96 changes to the lowest. Another learned potential relaxed 144 more starts. DFT relaxed 5 of the proposed structures.", "known_errors": ["Against 9 binding energies of H, O and small molecules on Ru, Rh and Ir, derived from measurements, the mean absolute error was 0.33 eV (29% of the mean size) in rev-vdW-DF2, 0.49 (43%) in r²SCAN+rVV10, 0.33 (29%) in optB88-vdW and 0.29 (25%) in RPBE. In rev-vdW-DF2, all of them were too strong. RPBE's error is mostly that of NH₃ and two alkanes, which it binds too weakly or not at all. In rev-vdW-DF2, 7 differences between them of over 0.2 eV (0.61 on average) were 25% off, and 100% had the right sign. So rev-vdW-DF2 missed our pass mark (0.2 eV and 25%, with differences under 50% off and 85% right in sign). Trends between faces are barely tested. No measured case had a halogen, a precursor or a large ligand, or was on Mo or a compound.", "A random 75 early fragments were searched again, about three times as hard and from another seed. In rev-vdW-DF2 that found a state over 0.1 eV lower (3% of a mean formation energy) in 6 of them, by at most 0.8 eV. The larger ones among them had had about 50 to 65 starts on PET-MAD, where later ones have 112."], "adsorption_energy_eV": {"reaction": "SiF4(g) → SiF4*", "rev-vdW-DF2": -0.19, "r²SCAN+rVV10": -0.22, "optB88-vdW": -0.26, "RPBE": 0.06, "range": "0.32 eV, 175% of their mean size (0.07 eV without RPBE)", "signs": "differ, but only by RPBE's"}, "formation_energy_eV": {"reaction": "4 HF(g) + SiH4(g) → SiF4* + 4 H2(g)", "rev-vdW-DF2": -5.34, "r²SCAN+rVV10": -5.76, "optB88-vdW": -5.62, "RPBE": -4.57, "range": "1.19 eV, 22% of their mean size (0.42 eV without RPBE)", "signs": "agree"}, "desorption": {"about": "Whole, by detailed balance with an ideal gas, assuming that every collision sticks with no barrier, on 15 sites a nm². It may react sooner. The adsorbate's atoms vibrate harmonically on a rigid slab, with imaginary modes and those under 50 cm⁻¹ raised to that, which understates the entropy of what is loosely bound.", "°C": [200, 300, 400], "rev-vdW-DF2_zero_point_change_on_adsorbing_eV": 0.02, "free_energy_of_adsorption_at_10_Pa_eV": {"rev-vdW-DF2": [0.88, 1.09, 1.29], "r²SCAN+rVV10": [0.85, 1.06, 1.26], "optB88-vdW": [0.81, 1.02, 1.22]}, "log10_rate_constant_per_s": {"rev-vdW-DF2": [13.3, 13.4, 13.5], "r²SCAN+rVV10": [12.9, 13.1, 13.3], "optB88-vdW": [12.5, 12.8, 13.0], "range": [0.8, 0.6, 0.5]}, "unbound_at_this_structure_or_too_weakly_bound_for_a_rate_in": ["RPBE"]}, "in_rev-vdW-DF2": {"bonded": "no bond to the slab", "bonds_to_the_slab_Å": "none, and the nearest contact is 3.58 Å", "own_bonds_Å": {"F1–Si2": 1.58, "Si2–F3": 1.57, "Si2–F4": 1.57, "Si2–F5": 1.57}, "bader_charge_e": -0.06, "bader_charges_e": {"F1": -0.85, "Si2": 3.31, "F3": -0.84, "F4": -0.83, "F5": -0.85}, "work_function_eV": {"clean": 4.95, "with_it": 4.98}, "largest_move_of_a_slab_atom_Å": 0.02, "wavenumbers_cm-1": "8 15 16 32 40 42 249 249 353 365 366 751 974 976 978", "structure_Å": "F1 0.00 0.00 2.80; Si2 -0.96 -1.06 3.47; F3 -0.53 -2.51 3.05; F4 -0.85 -0.92 5.03; F5 -2.45 -0.79 3.03"}, "run_times": ["a search for a fragment's poses with the learned potential PET-MAD (95 atoms): 527 s on 16 vCPUs (Intel Xeon).", "relaxations with a learned potential, and not DFT (95 atoms): 15 s on one shared H100.", "rev-vdW-DF2 relaxation of a slab, 6 runs (90 to 95 atoms): 52 to 468 s each on 16 vCPUs (AMD EPYC, Intel Xeon).", "rev-vdW-DF2 single point on a slab, with a search for lower electronic states, 3 runs (90 to 95 atoms): 22 to 345 s each on 16 vCPUs (AMD EPYC).", "r²SCAN+rVV10 single point on a slab, with a search for lower electronic states, 2 runs (90 to 95 atoms): 124 to 149 s each on 16 vCPUs (AMD EPYC).", "optB88-vdW single point on a slab, with a search for lower electronic states, 2 runs (90 to 95 atoms): 57 to 68 s each on 16 vCPUs (AMD EPYC, Intel Xeon).", "RPBE single point on a slab, with a search for lower electronic states, 2 runs (90 to 95 atoms): 38 to 101 s each on 16 vCPUs (AMD EPYC, Intel Xeon).", "rev-vdW-DF2 force constants of an adsorbate by finite differences in the DFT code (95 atoms): 422 s on 16 vCPUs (AMD EPYC)."]}